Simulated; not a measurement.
{"formula": "LiNbO3", "space_group": "P4mm", "property": "Bader charges", "method": {"name": "r²SCAN, with Bader's analysis of the density", "program": "our DFT code", "known_error": "In our tests on over 100 crystals, our DFT code's and VASP's mean charges of an element differed by 0.01 e in the median, and by about 0.3 e at most, in perchlorates, where our DFT code's match a calculation with all the electrons."}, "notes": ["Sites are numbered by element in the order of the structure's list, and are given only where an element's atoms differ by 0.05 e or more.", "A Bader charge is not an oxidation state: in a salt it's usually smaller, and in an alloy it also counts how the atoms share the space.", "Our own script averages the atoms' charges, and gives any maximum of the density on a bond between two like atoms of a non-metal or metalloid to those atoms.", "The remaining notes are on the crystal's structure and ground state.", "The gap in r²SCAN is typically 20 to 30% too narrow, by our tests."], "structure": {"cell": {"a": 3.896, "c": 4.136}, "sites": [["Li", "1a", 0, 0, 0], ["Nb", "1b", 0.5, 0.5, 0.2697], ["O", "1b", 0.5, 0.5, 0.6995], ["O", "2c", 0.5, 0, 0.1786]], "relaxed_in": "r²SCAN", "starting_structure": "a calculated one from the Open Quantum Materials Database"}, "values": {"mean_charges_e": {"Li": 0.92, "Nb": 2.86, "O": -1.26}, "charges_of_unlike_sites_e": {"O1": -1.14, "O2": -1.32}, "mean_basin_volumes_Å3": {"Li": 3.7, "Nb": 9.3, "O": 16.3}}, "ground_state": {"method": "r²SCAN", "program": "our DFT code", "energy_above_hull_meV_per_atom": 86, "magnetic_order": "none"}, "notes_on_the_results": {"notes": ["The remaining notes are on the crystal's structure and ground state.", "The crystal lies 86 meV per atom above another structure of this formula, a measured one (COD 2101175) in space group R3c."]}, "run_times": {"this_property": ["Our DFT code, r²SCAN single point with Bader charges (5 atoms, 588 k-points): 19 s on 4 vCPUs (Intel Xeon)."]}}